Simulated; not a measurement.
{"title": "Hydrogen abstraction by a radical, on β-Si₃N₄(0001) with 6.0 NH₂ and 6.0 NH per nm²: first SiHCl₃ binds at N–H and loses Cl as HCl; and in this step the radical H takes a hydrogen from the grafted group's central atom", "sort": "hydrogen abstraction by a radical", "process": "Steps of this sort occur in a plasma's half-cycle of atomic layer deposition. These molecules and this surface are one of many combinations that were calculated for comparison, and need not be a working process.", "equation": "N–SiHCl₂* + H → N–SiCl₂* + H₂", "notation": "A star marks what is bound to the surface. The atoms before a grafted atom count the surface's hydrogens that its ligands have taken, and it may be bonded to more.", "surface": "β-Si₃N₄(0001) with 6.0 NH₂ and 6.0 NH per nm², carrying the product of N–H* + SiHCl₃ → N–SiHCl₂* + HCl. Its Si atom is bonded to one NH of the face's own", "molecules": ["SiHCl₃, trichlorosilane (TCS)", "H, hydrogen atom", "H₂, hydrogen"], "series": [{"series": "on several surfaces: first SiHCl₃ binds at X–H and loses Cl as HCl; and in this step the radical H takes a hydrogen from the grafted group's central atom", "what_changes": "the surface", "here": "β-Si₃N₄(0001) with 6.0 NH₂ and 6.0 NH per nm²"}, {"series": "on β-Si₃N₄(0001) with 6.0 NH₂ and 6.0 NH per nm²: first a precursor of Si binds at N–H and loses Cl as HCl; and in this step the radical H takes a hydrogen from the grafted group's central atom", "what_changes": "the rest of the precursor", "here": "SiHCl₃"}, {"series": "on β-Si₃N₄(0001) with 6.0 NH₂ and 6.0 NH per nm²: first SiHCl₃ binds at N–H and loses Cl as HCl; and in this step the radical R takes a hydrogen from the grafted group's central atom", "what_changes": "the radical R", "here": "H"}], "method": {"slab": "The slab was cut from the bulk crystal, with five atomic planes. Its lowest layers are held at the bulk's places, and their cut bonds are capped with H. Its top was annealed with the learned potential PET-MAD-S 1.6, and r²SCAN+rVV10 then chose among several forms. The cell has r²SCAN+rVV10's own lattice constants. The crystal's own narrow channels run straight through the slab, to its held back. For this record DFT relaxed all but the 60 held atoms of the slab's 162 (Si₄₆N₆₉H₄₅Cl₂), in a periodic cell of 13.16 by 13.16 Å at 120° (1.50 nm²) that is 25 Å high. Any DFT that went into making the slab beforehand, as for its lattice constants, was done in our DFT code, another plane-wave PAW code.", "dft": "Plane-wave PAW DFT in VASP 6.6.1, with a cutoff of 500 eV, the Γ point alone, Gaussian smearing of 0.01 eV and a dipole correction. Each gas is one molecule in a box, at the same cutoff. The PAW datasets are VASP's Cl_h, H_GW, N_GW_new and Si, whose projectors are applied in real space on slabs. Structures were converged on r²SCAN+rVV10's own forces, to 0.03 eV/Å unless a doubt says otherwise, by our optimiser, in which a learned potential only chooses the next point. Each energy is then a single point from a fresh start, with its total moment held at a whole number. Where a closed shell on a slab had orbitals that polarise easily, or a narrow gap, a start with opposed moments was tried too, and a triplet if that won, if the gap was narrow or, in r²SCAN+rVV10, if one atom had filled and empty levels close together. A molecule with a small gap was tried at other total moments. Other methods began from r²SCAN+rVV10's moments, and on a slab kept an open shell's total. The lowest state is given, and that search can miss a lower one. The values in HSE06-D3(BJ), rev-vdW-DF2 and RPBE are such single points on r²SCAN+rVV10's structures, and not those methods' own minima or saddles. RPBE has no dispersion term, so can put a state that dispersion binds, as it does a large adsorbed molecule, far too high. Short launches in RPBE start each run, seed its spins, and print the charges of r²SCAN+rVV10's orbitals, which they then hold still. Their energies and forces, of which VASP can warn, aren't used.", "search": "The radical was set down by rule at the most open site, and the path was sought in DFT from there, with no wider search. Another path, or another reaction altogether, may exist.", "clusters": "A value “on a cluster” is the slab's in HSE06-D3(BJ), plus the named method's less HSE06-D3(BJ)'s on H4Cl2NSi, which is cut from each structure around the reacting atoms, with H on its 1 cut bonds. A gas is its own cluster. Those runs are PySCF's, all-electron and scalar-relativistic (X2C), with density fitting and no counterpoise correction. The functionals are in x2c-TZVPPall with added diffuse functions, and the VV10 and rVV10 terms are evaluated on densities that were converged without them. CCSD(T) is on restricted Hartree–Fock orbitals in x2c-TZVPPall, with a frozen core, and without the empty natural orbitals that MP2 and HSE06 hardly fill. MP2 adds those orbitals and the step to x2c-QZVPPall with diffuse functions, without extrapolating. Whatever the cluster leaves out, such as most of a molecule's binding by dispersion, stays the hybrid's. As a test of the cut, the change from r²SCAN+rVV10 to HSE06-D3(BJ) in the reaction energy differs by 0.03 eV between cluster and slab, or 4% of that value. In six other cases, ωB97M-V's values on a cluster lay a mean 0.07 eV (6%) from its values on the whole slab in our DFT code, mostly binding more, and 0.19 eV (25%) for one adsorption.", "zero_point_terms": "They are harmonic, from the vibrations of 7 atoms at and around the reacting bonds, with all the others held. Each is for r²SCAN+rVV10's own states, and needn't suit a method whose value is between others. DFT's are from central differences of 0.03 Å, which soften the turning of an X–H, so that a free H₂'s or HF's reads up to about 200i cm⁻¹. "}, "known_errors": ["This sort of step hasn't been checked against measurements. Where 17 of our saddles' energies from the gas were set against experiments, mostly for small molecules on silicon and metals, r²SCAN+rVV10 was off by 0.38 eV on average (70% of their mean size), and too low in 16. On the same structures the error was 0.30 eV (55%) in rev-vdW-DF2, 0.28 eV (51%) in RPBE. These checks, and any counts of repeated searches, are from calculations in our DFT code, another code. On our DFT code's structures for 81 cases, VASP's barriers and energies differed from that code's by a mean 0.016 eV in r²SCAN+rVV10 (1.4% of their mean size), by 0.009 eV or less in HSE06-D3(BJ) and RPBE (under 1%), and by 0.031 eV in rev-vdW-DF2 (3%). In the 38 quickest of 64 cases that were repeated whole, r²SCAN+rVV10's values differed by a median 0.013 eV (1%). But three of those searches ended with another path or site, and had values up to fourfold, or 1.5 eV, apart.", "In our DFT code, a finer k-mesh moved barriers and reaction energies by under 0.01 eV on average (under 1%), and by 0.17 eV at most.", "Energies are electronic ones, extrapolated to no smearing, with no zero-point, thermal or entropy terms and no spin–orbit coupling. They hold for this slab and coverage, and the slab's size wasn't varied for this case."], "reacting_bonds": {"site_and_mechanism": "from a SiH bonded to two Cl and one N", "bonds_to_form": ["H163–H160"], "bonds_to_break": ["Si159–H160"]}, "outcome": "No barrier was found along this path. DFT followed it downhill to the reacted state. It starts 0.11 eV below the reactants apart, with the gas's nearest atom 2.0 Å from one of the surface's. That took a rough scan of the bonds' lengths out of a shallow minimum, which rose by no more than 0.03 eV. The path's largest rise is from the path's end to the products apart.", "values": [{"quantity": "barrier from the path's start to its end", "definition": "No saddle was found, in r²SCAN+rVV10. The other methods didn't test that.", "eV": {"r²SCAN+rVV10": 0.0}}, {"quantity": "largest rise", "definition": "Each method's own largest rise from one state to a later one, between the reactants and the products, among the states that it calculated. In r²SCAN+rVV10 it's from the path's end to the products apart.", "eV": {"r²SCAN+rVV10": 0.05, "CCSD(T) on a cluster": 0.05, "HSE06-D3(BJ)": 0.07, "rev-vdW-DF2": 0.05, "RPBE": 0.11, "ωB97M-V on a cluster": 0.05}, "agreement": "The slab's 3 methods with dispersion span 0.02 eV.", "zero_point_term_to_add_eV": {"r²SCAN+rVV10": -0.02}}, {"quantity": "adsorption energy", "definition": "The energy of the path's start less that of the reactants apart. It's negative where the gas binds, before it reacts. That state is only where the aimed path led, and no other place was searched.", "eV": {"r²SCAN+rVV10": -0.11, "CCSD(T) on a cluster": 0.01, "HSE06-D3(BJ)": 0.0, "rev-vdW-DF2": -0.12, "RPBE": 0.11, "ωB97M-V on a cluster": 0.02}, "agreement": "The slab's 3 methods with dispersion span 0.12 eV, or 109% of r²SCAN+rVV10's value. RPBE, without dispersion, has the opposite sign to r²SCAN+rVV10.", "zero_point_term_to_add_eV": {"r²SCAN+rVV10": 0.05}}, {"quantity": "reaction energy", "definition": "The energy of the products apart less that of the reactants apart. It's negative where the step releases energy. The surface after was relaxed from this path's end, and may not be in its lowest form.", "eV": {"r²SCAN+rVV10": -0.7, "CCSD(T) on a cluster": -0.55, "HSE06-D3(BJ)": -0.59, "rev-vdW-DF2": -0.84, "RPBE": -0.8, "ωB97M-V on a cluster": -0.51}, "agreement": "The slab's 3 methods with dispersion agree on the sign, and span 0.25 eV, or 36% of r²SCAN+rVV10's value. RPBE, without dispersion, has the same sign as r²SCAN+rVV10.", "zero_point_term_to_add_eV": {"r²SCAN+rVV10": 0.02}}, {"quantity": "reaction energy before anything leaves", "definition": "The energy of the path's end less that of the reactants apart.", "eV": {"r²SCAN+rVV10": -0.75, "CCSD(T) on a cluster": -0.6, "HSE06-D3(BJ)": -0.66, "rev-vdW-DF2": -0.9, "RPBE": -0.78, "ωB97M-V on a cluster": -0.56}, "agreement": "The slab's 3 methods with dispersion agree on the sign, and span 0.24 eV, or 32% of r²SCAN+rVV10's value. RPBE, without dispersion, has the same sign as r²SCAN+rVV10.", "zero_point_term_to_add_eV": {"r²SCAN+rVV10": 0.04}}, {"quantity": "desorption energy of what leaves", "definition": "The energy of the products apart less that of the path's end. It includes the surface's relaxation afterwards, and no barrier to it was searched for.", "eV": {"r²SCAN+rVV10": 0.05, "CCSD(T) on a cluster": 0.05, "HSE06-D3(BJ)": 0.07, "rev-vdW-DF2": 0.05, "RPBE": -0.02, "ωB97M-V on a cluster": 0.05}, "agreement": "The slab's 3 methods with dispersion agree on the sign, and span 0.02 eV.", "zero_point_term_to_add_eV": {"r²SCAN+rVV10": -0.02}}], "notes": ["A separate search over sites and conformers found no product of this equation alone that lies more than 0.05 eV below this path's.", "HSE06-D3(BJ)'s exact exchange is on VASP's coarser grid (PRECFOCK = Fast). "], "states": {"about": "All of these are r²SCAN+rVV10's, unless a key names another method. An atom's number is its place in the cell, and a bonded neighbour is any atom within about 1.3 times the sum of the covalent radii, which at a saddle can be a mere contact. Energies count from the surface before the step, with any arriving gas far away. Stiff vibrations are the harmonic ones above 1300 cm⁻¹, of the atoms around the reacting bonds alone. An atom's moment is that within its Voronoi cell. A slab's gap and edges are those of the whole thin slab at its k-points, surface states and underside included, so they aren't the material's own. Where a molecule has no bound empty level, its LUMO is a state of its box. The dipole is the whole cell's, and is positive where its positive end is on top. Bader's charges are from VASP's smooth valence density, in basins that critic2 found, and in tests lay up to 0.23 e from those of our DFT code (about 6% of Si's, and 10% of H's). ", "in_order": [{"state": "the surface before the step", "is": "a minimum", "lengths_Å": {"Si159–H160": 1.47}, "stiff_vibrations_per_cm": [2256, 3192], "bonded_neighbours_Å": {"Si159": "H160 1.47, N134 1.67, Cl162 2.05, Cl161 2.07", "H160": "Si159 1.47"}, "bader_charges_e": {"Si159": 2.88, "H160": -0.64}, "gap_eV": {"r²SCAN+rVV10": 4.03, "HSE06-D3(BJ)": 4.51}, "band_edges_from_the_vacuum_eV": {"r²SCAN+rVV10": {"highest_filled": -4.84, "lowest_empty": -0.8}, "HSE06-D3(BJ)": {"highest_filled": -5.45, "lowest_empty": -0.94}}, "dipole_e_Å": 0.26}, {"state": "the arriving gas", "is": "an atom of H", "bonded_neighbours_Å": {"H163": "none"}, "bader_charges_e": {"H163": 0.0}, "moments_muB": {"molecule": 1.0, "H163": 1.0}}, {"state": "the path's start", "is": "a minimum", "energy_eV": -0.11, "lengths_Å": {"H163–H160": 2.74, "Si159–H160": 1.47}, "stiff_vibrations_per_cm": [2260, 3205], "bonded_neighbours_Å": {"Si159": "H160 1.47, N134 1.67, Cl162 2.05, Cl161 2.07", "H160": "Si159 1.47", "H163": "none"}, "bader_charges_e": {"Si159": 2.88, "H160": -0.64, "H163": -0.04}, "moments_muB": {"cell": 1.0, "H163": 0.84}, "gap_eV": {"r²SCAN+rVV10": 1.94, "HSE06-D3(BJ)": 3.19}, "dipole_e_Å": 0.2}, {"state": "the path's end", "is": "a minimum", "energy_eV": -0.75, "lengths_Å": {"H163–H160": 0.75, "Si159–H160": 3.4}, "stiff_vibrations_per_cm": [3174, 4333], "bonded_neighbours_Å": {"Si159": "N134 1.68, Cl162 2.07, Cl161 2.08", "H160": "H163 0.75", "H163": "H160 0.75"}, "bader_charges_e": {"Si159": 2.19, "H160": -0.01, "H163": 0.0}, "moments_muB": {"cell": 1.0, "Si159": 0.56, "N134": 0.11}, "gap_eV": {"r²SCAN+rVV10": 1.85, "HSE06-D3(BJ)": 2.58}, "dipole_e_Å": 0.21}, {"state": "the surface after the step", "is": "a minimum", "stiff_vibrations_per_cm": [3181], "bonded_neighbours_Å": {"Si159": "N134 1.68, Cl162 2.07, Cl161 2.08"}, "bader_charges_e": {"Si159": 2.19}, "moments_muB": {"cell": 1.0, "Si159": 0.59, "N134": 0.11}, "gap_eV": {"r²SCAN+rVV10": 1.87, "HSE06-D3(BJ)": 2.59}, "band_edges_from_the_vacuum_eV": {"r²SCAN+rVV10": {"highest_filled": -4.9, "lowest_empty": -3.04}, "HSE06-D3(BJ)": {"highest_filled": -5.51, "lowest_empty": -2.92}}, "dipole_e_Å": 0.21}, {"state": "the leaving gas", "is": "a molecule of H₂", "lengths_Å": {"H163–H160": 0.74}, "stiff_vibrations_per_cm": [4380], "bonded_neighbours_Å": {"H160": "H163 0.74", "H163": "H160 0.74"}, "bader_charges_e": {"H160": 0.03, "H163": -0.03}, "homo_lumo_gap_eV": {"r²SCAN+rVV10": 10.87, "HSE06-D3(BJ)": 11.46}}]}, "structures": {"about": "Positions in Å of the reacting groups and the atoms that hold them, with the vacuum along +z. The slab is periodic in its plane, so two bonded atoms may be printed a cell apart. The minima and saddles are r²SCAN+rVV10's.", "the path's start": "N134 2.00 8.88 14.38; Si159 2.18 9.29 15.99; H160 3.22 10.30 16.25; Cl161 0.47 10.06 16.86; Cl162 2.67 7.59 17.03; H163 5.78 11.22 15.87", "the path's end": "N134 1.91 8.89 14.42; Si159 2.72 9.21 15.86; H160 5.53 10.79 16.91; Cl161 1.90 10.81 16.92; Cl162 2.58 7.52 17.05; H163 6.16 11.06 17.22"}, "run_times": ["search for the lowest product with the learned potential PET-MAD and D3(BJ), 2 runs (163 to 164 atoms): 561 to 613 s each on 16 vCPUs (AMD EPYC).", "first guesses at the step's saddles with the learned potential PET-MAD and D3(BJ) (164 atoms): 1,005 s on 16 vCPUs (AMD EPYC).", "relaxations with a learned potential, and not DFT (162 atoms): 35 s on one shared H100.", "checks of the proposed structures with the learned potential PET-MAD and D3(BJ) (164 atoms): 53 s on 8 vCPUs (AMD EPYC).", "single points of a molecule or a capped cluster in HSE06-D3(BJ), ωB97M-V, r²SCAN+rVV10, in a triple-zeta basis, in PySCF, 6 runs (1 to 8 atoms): 4 to 90 s each on 8 vCPUs (Intel Xeon).", "CCSD(T) of a molecule or a capped cluster in a triple-zeta basis, with MP2 in a quadruple-zeta one, in PySCF, 3 runs (1 to 7 atoms): 3 to 29 s each on 8 vCPUs (Intel Xeon).", "CCSD(T) of a molecule or a capped cluster in a triple-zeta basis, with MP2 in a quadruple-zeta one, in PySCF, 3 runs (6 to 8 atoms): 84 to 152 s each on 16 vCPUs (AMD EPYC)."]}